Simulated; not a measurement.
{"material": "amorphous SiO₂/largely crystalline HfO₂ with an oxide layer of 75% Lu and 25% Gd", "family": "dipole layers between amorphous silica and largely crystalline hafnia", "design": {"dopant": "Lu", "codopant": "Gd", "share": 25}, "added_cations_1e14_per_cm2": {"Gd": 1.81, "Lu": 5.44}, "method": "Learned potentials made this structure. NEP89 quenched the two films, and PET-MAD relaxed them, and then, with every mass set to 25 u, melted the middle of the stack at 5000 K, held it at 3200 K for 4.5 ps, cooled it to 1400 K in 9 ps and then to 100 K, and relaxed it. r²SCAN in VASP at 420 eV (PAW, Γ point, dipole correction) then relaxed it for up to 12 steps, towards 0.12 eV/Å. Atoms tagged 0 stayed where the potentials put them, and those tagged 2 moved as one body. A threshold shift is the vacuum step of a blank, which is the same stack with a layer of HfO₂, less this stack's. The learned potential is poor for open 4f shells, so it melted Y in place of Gd, and only the DFT relaxation tells the two apart. There Gd is trivalent, with its 4f electrons held in the core, so their levels are left out of the gap. Our DFT code has no PAW file of Eu, Gd or Yb with 4f in the core, so VASP calculated these cells. The undoped ones are our DFT code's.", "check_against_measurements": "This method missed its check: for six elements, differences between mean shifts were 0.32 V off, where 0.25 was allowed and predicting no change gives 0.44. That supports a large change's direction, and not its size. The other quantities are unchecked. Measured with Gd alone, in other stacks: about −0.35 V from a cap of unknown dose, though +0.11 V without the gate's silicon overlayer (Caraveo-Frescas et al., Applied Physics Letters, 2012). No measured shift was compared for Lu.", "limits": "There is no silicon channel, gate metal or fixed charge, and the layer was put at the interface by hand. The potentials have no explicit long-range electrostatics. PET-MAD's energies favour large dipoles more than r²SCAN's do, so it probably exaggerates differences between layers. The slab's free faces can set its gap. The melt's height is fixed by an assumed volume for each oxide, which the added thickness mostly repeats.", "note": "This is one small glass. Its step scatters from glass to glass by 0.6 to 1.2 V, depending on the layer, so only the mean of many is a prediction. A state's shares are of its weight inside VASP's PAW spheres, and another division would give other shares.", "zero_of_the_shifts": "The blank only adds HfO₂ to HfO₂, which should shift nothing, yet its vacuum step lies 0.26 ± 0.05 V from that of the stack with no layer, for an unknown cause. So the zero of these shifts is unsure by about that much, and those from the blank were mostly more negative than the measured ones.", "threshold_shift_of_all_cells_V": {"mean": -0.373, "standard_error": 0.072, "cells": 128, "mean_from_the_stack_with_no_layer": -0.108}, "r2SCAN": {"vacuum_step_hafnia_less_silica_eV": -1.309, "slab_gap_eV": 4.293, "highest_filled_state_shares": {"O": 0.94, "Si": 0.01, "Hf": 0.04, "Lu": 0.02, "Gd": 0.0}, "lowest_empty_state_shares": {"O": 0.18, "Si": 0.01, "Hf": 0.73, "Lu": 0.07, "Gd": 0.01}, "threshold_shift_V": 0.293, "largest_force_left_eV_per_angstrom": 0.432, "dopants": {"Gd": {"effective_coordination_number": 4.77, "oxygen_bond_angstrom": 2.263, "share_of_its_oxygens_on_Si": 0.45, "share_of_its_oxygens_on_Hf": 0.55}, "Lu": {"effective_coordination_number": 4.65, "oxygen_bond_angstrom": 2.139, "share_of_its_oxygens_on_Si": 0.65, "share_of_its_oxygens_on_Hf": 0.5}}, "Si_O_Si_bridges": 37, "oxygens_on_one_Si": 22, "O_O_bonds": 0}, "structure_from_the_learned_potentials": {"cell_angstrom": [10.5, 10.5, 29.0], "elements": "O Si O O O Si Si Si Si O O Si O O O O Si O O O O O O Si O Si O O O O O Si O O O O Si O O Si O O Si O Si Si O O O Si Si Si Si O Si Si O Si O O O Si Si O O O O O O O O O O Hf O O O Hf Hf Hf O O O Hf O O O O Hf Hf Hf Hf O Hf Hf O O O O O Hf Hf O O O Hf Hf Hf O O O O O O O Hf O O O O O O O Hf O O Hf Hf Hf O O Hf O O O O Hf O O O O O O Hf Lu Lu O O O O O Lu O Lu Lu O O O O O Lu O Gd Gd", "tags": "10011101111111000001100011010111011110101011100001010001110100000111000122221112212121111111212211222121222122221112111221121212211122112211221211111111111111111111", "positions_angstrom": [[5.067, 8.061, 12.202], [4.524, 10.298, 5.801], [1.972, 4.996, 6.347], [4.639, 0.218, 11.986], [1.079, 4.458, 10.209], [4.268, 8.915, 16.312], [3.104, 3.962, 6.917], [0.207, 5.374, 11.199], [8.187, 9.092, 12.6], [1.108, 8.907, 9.602], [9.134, 4.98, 11.695], [1.92, 9.921, 10.513], [3.098, 2.023, 13.219], [7.094, 3.3, 10.59], [4.598, 0.019, 7.439], [3.506, 0.895, 5.138], [0.924, 6.164, 6.812], [7.426, 4.479, 6.194], [9.435, 8.549, 8.511], [1.079, 2.443, 15.846], [9.608, 9.556, 11.966], [1.912, 10.171, 6.742], [0.801, 6.593, 8.381], [9.848, 1.529, 6.145], [0.917, 5.288, 12.692], [0.692, 6.097, 14.122], [3.828, 8.836, 5.577], [9.247, 1.671, 12.037], [4.62, 3.964, 6.25], [7.387, 9.566, 18.143], [3.04, 6.06, 10.65], [0.116, 7.725, 9.281], [3.237, 8.404, 8.095], [7.003, 9.801, 11.779], [4.253, 5.048, 13.691], [3.482, 9.556, 15.077], [5.444, 9.415, 11.442], [7.57, 10.186, 7.394], [6.836, 5.308, 12.674], [2.565, 8.672, 6.621], [0.908, 0.617, 10.961], [9.697, 3.078, 6.552], [7.815, 6.088, 11.658], [8.136, 7.494, 12.286], [5.828, 4.727, 13.867], [2.15, 1.126, 6.021], [9.974, 0.565, 7.458], [9.91, 5.659, 6.428], [6.497, 2.114, 6.781], [2.781, 4.63, 9.952], [7.138, 0.727, 6.211], [9.787, 0.468, 11.151], [8.919, 4.444, 6.9], [8.658, 4.427, 8.518], [4.135, 9.626, 8.724], [7.29, 4.427, 9.435], [5.295, 9.245, 9.791], [0.604, 0.874, 15.879], [6.092, 4.233, 8.396], [3.098, 0.047, 9.602], [2.488, 2.455, 6.917], [8.942, 10.105, 8.276], [6.124, 3.7, 6.853], [1.508, 7.546, 6.138], [8.492, 1.073, 5.366], [7.274, 5.925, 10.153], [8.945, 0.299, 9.754], [10.332, 6.865, 10.648], [3.309, 4.565, 8.382], [6.03, 0.002, 5.265], [0.724, 1.404, 5.288], [3.531, 3.432, 10.688], [3.644, 2.981, 22.044], [5.394, 4.098, 22.326], [0.148, 5.508, 21.844], [5.388, 5.469, 23.794], [0.914, 4.842, 17.798], [10.323, 0.599, 19.75], [7.043, 0.149, 19.775], [7.147, 1.515, 23.435], [7.145, 0.258, 21.853], [0.336, 2.148, 18.588], [1.893, 0.219, 23.807], [7.026, 5.195, 19.58], [7.142, 8.232, 22.036], [5.371, 9.512, 20.282], [1.895, 9.928, 20.008], [8.169, 6.314, 18.14], [3.875, 5.692, 19.737], [3.853, 0.218, 19.629], [0.226, 5.364, 19.659], [1.655, 8.932, 18.155], [3.633, 5.509, 21.844], [8.248, 5.758, 16.128], [8.898, 4.097, 22.328], [8.891, 5.472, 23.796], [5.822, 9.205, 16.03], [5.318, 4.156, 20.169], [8.9, 0.219, 23.805], [5.395, 0.22, 23.808], [5.392, 9.35, 22.336], [1.968, 3.026, 17.73], [3.641, 0.257, 21.852], [5.557, 1.342, 19.292], [0.147, 2.982, 22.046], [3.638, 6.76, 23.429], [1.895, 4.099, 22.332], [8.897, 8.207, 18.516], [0.146, 0.26, 21.848], [0.141, 8.234, 22.039], [5.398, 2.662, 23.855], [1.887, 7.912, 23.859], [3.562, 4.709, 17.974], [0.024, 7.282, 19.303], [10.285, 9.712, 18.336], [3.646, 1.512, 23.435], [3.738, 9.525, 17.841], [8.963, 4.498, 20.155], [2.435, 9.117, 11.816], [1.897, 2.662, 23.862], [5.392, 7.91, 23.857], [8.547, 1.485, 19.488], [1.315, 7.551, 13.797], [7.14, 6.762, 23.424], [3.925, 7.32, 16.33], [7.137, 5.508, 21.84], [7.54, 10.093, 16.163], [8.893, 9.35, 22.332], [0.147, 1.511, 23.436], [6.067, 3.124, 13.47], [1.091, 7.736, 16.627], [2.424, 6.194, 16.953], [7.149, 2.983, 22.041], [8.888, 7.912, 23.856], [8.813, 9.462, 20.282], [1.954, 4.497, 20.237], [1.89, 9.35, 22.332], [3.64, 8.233, 22.045], [9.49, 0.727, 16.208], [2.622, 7.08, 18.81], [1.891, 5.47, 23.806], [8.896, 2.662, 23.862], [3.168, 1.949, 18.874], [0.14, 6.764, 23.429], [2.739, 10.474, 13.456], [4.67, 2.314, 11.898], [5.604, 6.592, 19.445], [1.674, 5.311, 15.151], [0.791, 0.075, 14.455], [3.575, 2.873, 16.297], [1.563, 0.1, 16.925], [2.724, 3.487, 14.574], [6.942, 1.434, 16.721], [8.684, 2.528, 17.445], [10.345, 8.656, 15.01], [9.042, 4.073, 16.05], [9.69, 6.391, 14.671], [8.264, 9.394, 14.187], [8.784, 8.248, 16.471], [6.529, 5.271, 15.219], [8.009, 3.189, 12.42], [7.049, 3.95, 18.018], [3.259, 7.03, 12.477], [5.212, 2.828, 17.771]]}, "structure_after_r2SCAN": {"cell_angstrom": [10.5, 10.5, 29.0], "elements": "O Si O O O Si Si Si Si O O Si O O O O Si O O O O O O Si O Si O O O O O Si O O O O Si O O Si O O Si O Si Si O O O Si Si Si Si O Si Si O Si O O O Si Si O O O O O O O O O O Hf O O O Hf Hf Hf O O O Hf O O O O Hf Hf Hf Hf O Hf Hf O O O O O Hf Hf O O O Hf Hf Hf O O O O O O O Hf O O O O O O O Hf O O Hf Hf Hf O O Hf O O O O Hf O O O O O O Hf Lu Lu O O O O O Lu O Lu Lu O O O O O Lu O Gd Gd", "tags": "10011101111111000001100011010111011110101011100001010001110100000111000122221112212121111111212211222121222122221112111221121212211122112211221211111111111111111111", "positions_angstrom": [[5.159, 8.123, 12.147], [4.524, 10.298, 5.801], [1.972, 4.996, 6.347], [4.758, 0.295, 11.924], [1.14, 4.477, 10.184], [4.41, 8.95, 16.179], [3.104, 3.962, 6.917], [0.252, 5.392, 11.159], [8.286, 9.127, 12.53], [1.124, 8.942, 9.582], [9.167, 4.999, 11.621], [1.94, 9.975, 10.473], [3.262, 2.088, 13.156], [7.101, 3.339, 10.619], [4.598, 0.019, 7.439], [3.506, 0.895, 5.138], [0.924, 6.164, 6.812], [7.426, 4.479, 6.194], [9.435, 8.549, 8.511], [1.176, 2.512, 15.715], [9.7, 9.616, 11.906], [1.912, 10.171, 6.742], [0.801, 6.593, 8.381], [9.848, 1.529, 6.145], [0.93, 5.258, 12.665], [0.745, 6.142, 14.049], [3.828, 8.836, 5.577], [9.319, 1.744, 11.994], [4.62, 3.964, 6.25], [7.554, 9.642, 18.012], [3.086, 6.11, 10.631], [0.142, 7.75, 9.272], [3.237, 8.404, 8.095], [7.102, 9.83, 11.706], [4.343, 5.078, 13.637], [3.618, 9.55, 14.922], [5.535, 9.476, 11.386], [7.57, 10.186, 7.394], [6.915, 5.359, 12.664], [2.565, 8.672, 6.621], [0.946, 0.7, 10.869], [9.697, 3.078, 6.552], [7.86, 6.127, 11.615], [8.234, 7.529, 12.225], [5.914, 4.761, 13.848], [2.15, 1.126, 6.021], [9.974, 0.565, 7.458], [9.91, 5.659, 6.428], [6.497, 2.114, 6.781], [2.832, 4.667, 9.953], [7.138, 0.727, 6.211], [9.836, 0.535, 11.096], [8.919, 4.444, 6.9], [8.658, 4.427, 8.518], [4.135, 9.626, 8.724], [7.29, 4.443, 9.435], [5.336, 9.277, 9.75], [0.736, 0.936, 15.759], [6.092, 4.233, 8.396], [3.12, 0.087, 9.56], [2.488, 2.455, 6.917], [8.942, 10.105, 8.276], [6.124, 3.7, 6.853], [1.508, 7.546, 6.138], [8.492, 1.073, 5.366], [7.273, 5.953, 10.128], [8.95, 0.336, 9.734], [10.388, 6.894, 10.644], [3.309, 4.565, 8.382], [6.03, 0.002, 5.265], [0.724, 1.404, 5.288], [3.618, 3.5, 10.698], [3.798, 3.096, 21.886], [5.548, 4.212, 22.167], [0.301, 5.622, 21.685], [5.542, 5.583, 23.636], [1.062, 4.916, 17.678], [10.484, 0.67, 19.59], [7.195, 0.242, 19.62], [7.301, 1.629, 23.277], [7.299, 0.373, 21.695], [0.486, 2.219, 18.441], [2.047, 0.333, 23.649], [7.177, 5.267, 19.462], [7.296, 8.346, 21.878], [5.528, 9.613, 20.135], [2.048, 10.011, 19.863], [8.293, 6.406, 18.048], [4.029, 5.764, 19.594], [4.004, 0.291, 19.473], [0.382, 5.446, 19.52], [1.801, 8.99, 18.023], [3.786, 5.623, 21.686], [8.345, 5.843, 16.06], [9.052, 4.211, 22.17], [9.045, 5.586, 23.637], [5.962, 9.282, 15.914], [5.467, 4.245, 20.036], [9.054, 0.334, 23.647], [5.549, 0.334, 23.65], [5.546, 9.464, 22.177], [2.121, 3.105, 17.603], [3.795, 0.372, 21.693], [5.699, 1.402, 19.114], [0.301, 3.096, 21.888], [3.792, 6.874, 23.271], [2.049, 4.214, 22.174], [9.048, 8.287, 18.396], [0.3, 0.374, 21.689], [0.294, 8.348, 21.881], [5.552, 2.776, 23.696], [2.041, 8.026, 23.7], [3.695, 4.78, 17.852], [0.181, 7.354, 19.148], [10.441, 9.774, 18.201], [3.8, 1.627, 23.277], [3.875, 9.574, 17.692], [9.123, 4.59, 20.02], [2.502, 9.205, 11.776], [2.051, 2.776, 23.704], [5.546, 8.024, 23.699], [8.705, 1.546, 19.308], [1.34, 7.595, 13.675], [7.293, 6.877, 23.266], [4.081, 7.35, 16.192], [7.291, 5.622, 21.681], [7.679, 10.159, 16.051], [9.046, 9.464, 22.173], [0.3, 1.625, 23.277], [6.182, 3.165, 13.458], [1.261, 7.808, 16.493], [2.572, 6.252, 16.831], [7.302, 3.097, 21.883], [9.042, 8.026, 23.698], [8.96, 9.552, 20.137], [2.1, 4.572, 20.096], [2.044, 9.464, 22.174], [3.794, 8.347, 21.887], [9.626, 0.779, 16.086], [2.771, 7.148, 18.671], [2.045, 5.584, 23.647], [9.05, 2.777, 23.704], [3.326, 2.007, 18.705], [0.294, 6.878, 23.27], [2.89, 10.566, 13.364], [4.815, 2.389, 11.836], [5.747, 6.646, 19.281], [1.784, 5.403, 15.055], [0.934, 0.134, 14.337], [3.643, 2.994, 16.134], [1.708, 0.164, 16.796], [2.752, 3.551, 14.434], [7.102, 1.506, 16.573], [8.838, 2.581, 17.312], [10.487, 8.733, 14.916], [9.168, 4.176, 15.98], [9.754, 6.445, 14.605], [8.379, 9.454, 14.111], [8.943, 8.3, 16.366], [6.616, 5.301, 15.202], [8.086, 3.235, 12.416], [7.245, 3.991, 17.94], [3.348, 7.082, 12.48], [5.376, 2.91, 17.553]]}, "run_times": ["melt and quench of 2 cells with the learned potential PET-MAD, 64 runs (164 atoms): 4,223 to 5,994 s each on 4 vCPUs (AMD EPYC).", "r²SCAN relaxation in VASP, 128 runs (164 atoms): 2,207 to 19,687 s each on 16 vCPUs (AMD EPYC, Intel Xeon).", "HSE06 single point in VASP, 4 runs (164 atoms): 1,446 to 2,193 s each on 16 vCPUs (AMD EPYC)."]}